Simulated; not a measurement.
{"reaction": "[Cd(H₂O)₇]²⁺ + C₂O₄²⁻ ⇌ [Cd(C₂O₄)(H₂O)₄] + 3 H₂O", "what": "Binding of C₂O₄²⁻, to give Cd(II) with 1 × oxalate, at a net charge of 0", "ligand": {"name": "oxalate", "as_a_neutral_molecule": "C₂H₂O₄", "SMILES_without_its_movable_protons,_and_with_its_donors_numbered": "[O-:1]C(=[O:2])C([O-:3])=[O:4]"}, "about": "An equilibrium in water at 25 °C and infinite dilution, of the sort that decides what wet etches, cleans and polishes dissolve and keep in solution. A complex here has one central atom, and is given in its lowest form found, with whatever number of bound waters that has. Ions and ligands are crossed to fill series, so many of these species would really precipitate, polymerise or react further, or form too slowly to be seen, and none of that is considered.", "series": ["Binding of C₂O₄²⁻, to give M(II) with 1 × oxalate, at a net charge of 0", "Binding of L, with a charge of −2, to give Cd(II) with 1 × L, at a net charge of 0", "Binding of C₂O₄²⁻, to give Cd(II) with n × oxalate, at a net charge of +2 − 2n"], "method": {"solvent": "There are two models of the water, both inside a continuum. The fuller one gives each solute 12 explicit outer waters, beyond any that are bound to its centre. The other has no outer waters. The continuum has no hydrogen bonds, and hydrates small or highly charged ions too weakly, so without outer waters a reaction that neutralises charge is often too favourable by many powers of ten.", "structures": "The learned potential OrbMol-v2, with a cheap continuum and corrections from DFT, searched the number of bound waters, the donors, the protons' places, the shape and the conformation. The lowest forms were then relaxed in B3LYP-D4 by PySCF, in C-PCM water with SMD's radii, with def2-SVP on H to F, def2-TZVP on heavier atoms (less the main groups' f functions), and diffuse functions on N, chalcogens and halogens. They were ranked by their free energy in ωB97M-V, the main method, less 8 kJ/mol for each bound water, which is our estimate of its gain from outer waters. The lowest was given outer waters, as were any close second and any likely form with one or two more bound waters, which may last only among outer ones. The lowest of those was then taken, by that method and the potential's vibrations, or by DFT's own where those were in doubt. It's used in every method. The model with no outer waters uses the form from which that cluster was begun, which needn't be its own lowest. Except under its clusters, a species is described below as it is with no outer waters.", "outer_waters": "The learned potential searched about 250 arrangements of the outer waters on that form, and B3LYP-D4 relaxed the whole of the likeliest cluster in which the solute keeps its protons and ligands. Its vibrations are from one-sided differences of DFT's forces, less the potential's estimate of their anharmonic error. A solute X has the chemical potential of X(H₂O)₁₂, less that of (H₂O)₁₂ at a twelfth of the liquid's concentration. One minimum so stands for the liquid's many arrangements. Bound waters may come off as it relaxes, which leaves more than 12 outer ones, and those further ones are subtracted at water's own chemical potential. The solute's conformation isn't searched again among the waters, so it may keep an inner hydrogen bond that they would really open. A free ligand, or an ion with only water's ligands, usually has the mean of two or three independent searches. Any CCSD(T) value with outer waters is ωB97M-V's, plus what CCSD(T) changes in the reaction without them, in which each proton is for this counted as H₃O⁺ less H₂O. There is none if a species has another form among the waters.", "free_energies": "All methods share the terms for nuclear motion: a rigid rotor with B3LYP-D4's unscaled harmonic vibrations, from differences of its forces, with Grimme's free-rotor entropy for modes under about 100 cm⁻¹. Small imaginary wavenumbers, which waters' nearly free turns often give, count as real. The terms include the spin's multiplicity and the symmetry number, which for a complex and its clusters is that of its donors on the nearest ideal polyhedron, halved if it's chiral and its ligand isn't. A linear complex has the whole molecule's, if that is larger. Other forms, conformers and orbital degeneracy aren't counted. Solutes are at 1 mol/L, and water is the pure liquid.", "energies": "Final energies are single points by PySCF, in the def2-TZVPD basis with density fitting, in SMD's continuum of water at 25 °C, with SMD18's radii for Br and I and at least 2 Å for each metal. Elements past Kr have def2's scalar-relativistic core potentials, and there is no other relativity, no spin–orbit coupling and no counterpoise correction. The second continuum is C-PCM, with 1.2 times the van der Waals radii (1.32 Å for H, and at least 2.4 Å for metals) and no surface tensions. The values in a vacuum are on the same structures. There most ions with two or more negative charges don't bind their last electrons, which only the basis holds in. CCSD(T) is a composite estimate of its basis limit in a vacuum, with ωB97M-V's solvation energy added: Hartree–Fock in quadruple zeta, MP2's correlation extrapolated from triple and quadruple zeta (both by PySCF), and Psi4's DLPNO-CCSD(T) less its local MP2 in triple zeta, with its normal cut-offs, but for a tight one on pairs and looser ones on triples. The bases are jun-cc-pV(n+d)Z for H, B to F and Al to Cl, cc-pwCVnZ for the d block, and aug-cc-pwCVnZ less its highest diffuse shell for the heavier p block, with core potentials from Cu on. The d block's outer cores and the heavier p block's d shells are correlated, and other cores are frozen. On 14 small reactions of ours, the local approximation was 0.014 eV (0.6% of their mean size) from canonical CCSD(T) on average, and at most 0.04 eV (3%), and bound every complex a little too weakly.", "water": "With outer waters, a water molecule's chemical potential is the step from (H₂O)₁₂ to (H₂O)₁₃, by the means of about 16 searches of each. Without them, it's that of one molecule in the continuum, at 55.34 mol/L.", "properties": "Charges, spins and Wiberg's bond orders are of ωB97M-V's orbitals in SMD, in intrinsic atomic orbitals that are built on the free atoms' Hartree–Fock orbitals. The frontier levels are that calculation's too, where the lowest empty one is often a diffuse state, and the dipole is about the centre of mass.", "tests": "Of 464 species that were searched again with twice the starts, 13 came out over 14 kJ/mol lower with outer waters, which is 2.5 powers of ten in a constant, and 13 as much higher. The largest fall was 25 kJ/mol. Of 925 searches of outer waters on ions that had several, 1 ended over 25 kJ/mol above their middle one, or the lower of two. Such a stray is left out, but wouldn't be noticed in a complex with a ligand, which nearly always has only one. In 189 reactions with no outer waters, ωB97M-V/def2-QZVPPD was 2.9 kJ/mol from the main method on average (4.2% of their free energies' mean size). In 189 reactions with no outer waters, ωB97M-V by Psi4 was 0.9 kJ/mol from the main method on average (1.3% of their free energies' mean size).", "runs": "The runs below include those on rival forms, whose warnings needn't apply to the forms that are used."}, "results": [{"model": "with 12 outer waters", "equation": "[Cd(H₂O)₇]²⁺ + C₂O₄²⁻ ⇌ [Cd(C₂O₄)(H₂O)₄] + 3 H₂O", "known_error": "Against 553 binding constants that were measured, or follow from measured constants, ωB97M-V's values with 12 outer waters were 2.5 powers of ten off on average (50% of their mean size), with a mean error of +1.8. The other methods' average misses were: PBE0-D3(BJ) 3.3, r²SCAN-D4 2.9, CCSD(T) 2.5 (on 131). Between like-charged cases that differ only in the ion or the ligand, the 2741 changes were off by 67% of their measured mean size, and 92% of the 1754 of a power of ten or more had the right sign. Within one oxidation state, the 2708 changes were off by 67% of their measured mean size, and 92% of the 1736 of a power of ten or more had the right sign. The check of ωB97M-V, whose marks were 2 powers of ten, 50% and 85%, was missed. For the 172 with a ligand that we class, like this one, as binding by two donors, the mean error was +2.3, with a standard deviation of 1.8. For the 77 with this case's charges, the mean error was +2.1, with a standard deviation of 2.1. For the 25 with this ion, the mean error was +1.1, with a standard deviation of 2.6. For the 9 with this ligand, the mean error was +1.9, with a standard deviation of 1.5.", "scatter": "Independent searches of one solute's outer waters scatter by about 6 kJ/mol, which here is a standard deviation of about 1.4 in the value.", "log₁₀ K of binding": {"ωB97M-V": 5.4, "PBE0-D3(BJ)": 8.2, "r²SCAN-D4": 6.3, "CCSD(T)": 8.1}, "agreement": "The 4 methods agree in sign, and span 2.8, or 52% of ωB97M-V's value. They share the structures and the model of the water, whose errors aren't in that spread."}, {"model": "with no outer waters", "equation": "[Cd(H₂O)₇]²⁺ + C₂O₄²⁻ ⇌ [Cd(C₂O₄)(H₂O)₄] + 3 H₂O", "known_error": "Against 553 binding constants that were measured, or follow from measured constants, ωB97M-V's values with no outer waters were 9.3 powers of ten off on average (185% of their mean size), with a mean error of +9.3. The other methods' average misses were: PBE0-D3(BJ) 10.0, r²SCAN-D4 10.1, LC-ωPBE-D3(BJ) 10.4, CCSD(T) 9.1 (on 188). Between like-charged cases that differ only in the ion or the ligand, the 2741 changes were off by 121% of their measured mean size, and 93% of the 1754 of a power of ten or more had the right sign. Within one oxidation state, the 2708 changes were off by 120% of their measured mean size, and 93% of the 1736 of a power of ten or more had the right sign. The check of ωB97M-V, whose marks were 2 powers of ten, 50% and 85%, was missed. For the 172 with a ligand that we class, like this one, as binding by two donors, the mean error was +9.8, with a standard deviation of 4.6. For the 77 with this case's charges, the mean error was +10.2, with a standard deviation of 3.4. For the 25 with this ion, the mean error was +6.9, with a standard deviation of 4.5. For the 9 with this ligand, the mean error was +8.8, with a standard deviation of 1.9.", "log₁₀ K of binding": {"ωB97M-V": 12.2, "PBE0-D3(BJ)": 12.7, "r²SCAN-D4": 11.6, "LC-ωPBE-D3(BJ)": 13.6, "CCSD(T)": 14.9}, "agreement": "The 5 methods agree in sign, and span 3.3, or 27% of ωB97M-V's value. They share the structures and the model of the water, whose errors aren't in that spread.", "in_another_continuum": {"ωB97M-V in C-PCM": 17.4}}], "free_energy's_parts_kJ_per_mol": {"ωB97M-V energy in a vacuum": -1439.0, "ωB97M-V SMD solvation": 1400.7, "B3LYP-D4 nuclear motion, with spin and symmetry": -31.2, "total with no outer waters": -69.5, "ωB97M-V change to the model with outer waters": 38.9, "total with 12 outer waters": -30.6}, "second_search": {"about": "The species were searched again, with twice the starts and other random numbers, and their outer waters once more. The record's other values are the first search's.", "equation": "[Cd(H₂O)₆]²⁺ + C₂O₄²⁻ ⇌ [Cd(C₂O₄)(H₂O)₄] + 2 H₂O", "ωB97M-V's log₁₀ K of binding": {"with 12 outer waters": 4.4, "with no outer waters": 11.1}, "ωB97M-V_free_energy_above_the_first_search's_form_with_no_outer_waters_kJ_per_mol": {"[Cd(H₂O)₇]²⁺": -1.4, "C₂O₄²⁻": -0.3, "[Cd(C₂O₄)(H₂O)₄]": 4.6}}, "species": [{"species": "[Cd(H₂O)₇]²⁺", "spin": "singlet", "coordination_number": 7, "shape": "capped trigonal prismatic", "bonds_to_the_centre": [{"donor": "H₂O", "B3LYP-D4_lengths_Å": [2.363, 2.377, 2.39, 2.394, 2.402, 2.414, 2.434], "ωB97M-V_bond_orders": [0.1, 0.1, 0.09, 0.09, 0.09, 0.09, 0.08]}], "ωB97M-V_charges_e": {"Cd": 1.61, "H₂O, on average": 0.06}, "most_positive_proton": {"on": "O", "ωB97M-V_charge_e": 0.429, "B3LYP-D4_bond_length_Å": 0.971}, "ωB97M-V_levels_eV": {"highest filled": -11.826, "lowest empty": 0.205}, "ωB97M-V_dipole_D": 5.0, "ωB97M-V_SMD_solvation_energy_kJ_per_mol": -905.4, "CCSD_T1_diagnostic": 0.0099, "B3LYP-D4_zero_point_energy_kJ_per_mol": 440.9, "B3LYP-D4_symmetric_stretch_of_the_bonds_to_the_centre_cm⁻¹": 290, "symmetry_number": 2, "searched": {"relaxations by the learned potential": 264, "constitutions ranked by DFT": 12, "forms that DFT began to relax": 7}, "other_forms": [{"form": "[Cd(H₂O)₆]²⁺", "spin": "singlet", "shape": "octahedral", "donors": {"H₂O": 6}, "free_energy_above_it_with_no_outer_waters_kJ_per_mol": {"ωB97M-V": -4.4, "PBE0-D3(BJ)": -9.8, "r²SCAN-D4": -1.4, "LC-ωPBE-D3(BJ)": -11.4}}, {"form": "[Cd(H₂O)₅]²⁺", "spin": "singlet", "shape": "trigonal bipyramidal", "donors": {"H₂O": 5}, "free_energy_above_it_with_no_outer_waters_kJ_per_mol": {"ωB97M-V": 10.3, "PBE0-D3(BJ)": 2.7, "r²SCAN-D4": 17.3, "LC-ωPBE-D3(BJ)": -0.6}}], "forms_compared_with_outer_waters": {"about": "Each is from its own search, and as DFT left it. Their free energies are by ωB97M-V and the learned potential's vibrations, and are unsure by about 10 kJ/mol. ", "forms": [{"form": "[Cd(H₂O)₇]²⁺", "spin": "singlet", "shape": "capped trigonal prismatic", "donors": {"H₂O": 7}, "free_energy_kJ_per_mol": 0}, {"form": "[Cd(H₂O)₆]²⁺", "spin": "singlet", "shape": "octahedral", "donors": {"H₂O": 6}, "free_energy_kJ_per_mol": 0}]}, "its_clusters_with_outer_waters": [{"hydrogen_bonds_given_to_the_outer_waters": 13, "hydrogen_bonds_taken_from_them": 3, "ωB97M-V_charge_on_them_e": 0.59, "B3LYP-D4_bonds_to_the_centre_Å": {"H₂O": [2.393, 2.398, 2.408, 2.408, 2.417, 2.456, 2.457]}, "ωB97M-V_chemical_potential_less_that_with_no_outer_waters_kJ_per_mol": -9.7}, {"hydrogen_bonds_given_to_the_outer_waters": 14, "hydrogen_bonds_taken_from_them": 4, "ωB97M-V_charge_on_them_e": 0.58, "B3LYP-D4_bonds_to_the_centre_Å": {"H₂O": [2.386, 2.4, 2.403, 2.42, 2.434, 2.437, 2.493]}, "ωB97M-V_chemical_potential_less_that_with_no_outer_waters_kJ_per_mol": -15.1}]}, {"species": "C₂O₄²⁻", "spin": "singlet", "ωB97M-V_most_negative_donor's_charge_e": -0.78, "ωB97M-V_levels_eV": {"highest filled": -8.676, "lowest empty": 1.176}, "ωB97M-V_dipole_D": 0.0, "ωB97M-V_SMD_solvation_energy_kJ_per_mol": -932.7, "CCSD_T1_diagnostic": 0.0196, "B3LYP-D4_zero_point_energy_kJ_per_mol": 61.3, "symmetry_number": 4, "searched": {"relaxations by the learned potential": 176, "constitutions ranked by DFT": 1, "forms that DFT began to relax": 2}, "its_clusters_with_outer_waters": [{"hydrogen_bonds_given_to_the_outer_waters": 0, "hydrogen_bonds_taken_from_them": 8, "ωB97M-V_charge_on_them_e": -0.58, "ωB97M-V_chemical_potential_less_that_with_no_outer_waters_kJ_per_mol": -24.8}, {"hydrogen_bonds_given_to_the_outer_waters": 0, "hydrogen_bonds_taken_from_them": 8, "ωB97M-V_charge_on_them_e": -0.53, "ωB97M-V_chemical_potential_less_that_with_no_outer_waters_kJ_per_mol": -19.6}, {"hydrogen_bonds_given_to_the_outer_waters": 0, "hydrogen_bonds_taken_from_them": 8, "ωB97M-V_charge_on_them_e": -0.59, "ωB97M-V_chemical_potential_less_that_with_no_outer_waters_kJ_per_mol": -25.5}]}, {"species": "[Cd(C₂O₄)(H₂O)₄]", "spin": "singlet", "coordination_number": 6, "shape": "octahedral", "opposite_each_other": ["H₂O and H₂O", "H₂O and carboxyl O of C₂O₄", "H₂O and carboxyl O of C₂O₄"], "bonds_to_the_centre": [{"donor": "carboxyl O of C₂O₄", "B3LYP-D4_lengths_Å": [2.272, 2.274], "ωB97M-V_bond_orders": [0.12, 0.12]}, {"donor": "H₂O", "B3LYP-D4_lengths_Å": [2.342, 2.345, 2.376, 2.377], "ωB97M-V_bond_orders": [0.1, 0.1, 0.09, 0.09]}], "ωB97M-V_charges_e": {"Cd": 1.59, "C₂O₄": -1.83, "H₂O, on average": 0.06}, "most_positive_proton": {"on": "O", "ωB97M-V_charge_e": 0.432, "B3LYP-D4_bond_length_Å": 0.971}, "ωB97M-V_levels_eV": {"highest filled": -9.617, "lowest empty": 0.412}, "ωB97M-V_dipole_D": 26.51, "ωB97M-V_SMD_solvation_energy_kJ_per_mol": -345.0, "CCSD_T1_diagnostic": 0.0144, "B3LYP-D4_zero_point_energy_kJ_per_mol": 318.8, "symmetry_number": 2, "searched": {"relaxations by the learned potential": 660, "constitutions ranked by DFT": 83, "forms that DFT began to relax": 16}, "other_forms": [{"form": "[Cd(C₂O₄)(H₂O)₅]", "spin": "singlet", "shape": "pentagonal bipyramidal", "donors": {"carboxyl O of C₂O₄": 2, "H₂O": 5}, "free_energy_above_it_with_no_outer_waters_kJ_per_mol": {"ωB97M-V": 3.5, "PBE0-D3(BJ)": 8.7, "r²SCAN-D4": 1.3, "LC-ωPBE-D3(BJ)": 10.5}}, {"form": "[Cd(C₂O₄)(H₂O)₃]", "spin": "singlet", "shape": "trigonal bipyramidal", "donors": {"carboxyl O of C₂O₄": 2, "H₂O": 3}, "free_energy_above_it_with_no_outer_waters_kJ_per_mol": {"ωB97M-V": 5.8, "PBE0-D3(BJ)": 2.6, "r²SCAN-D4": 8.8, "LC-ωPBE-D3(BJ)": 1.4}}], "B3LYP-D4_harmonic_wavenumbers_cm⁻¹": "34 37 38 52 64 73 75 88 91 102 105 117 142 149 182 190 222 256 260 290 352 394 407 411 419 488 490 494 496 513 523 570 769 858 888 1331 1438 1573 1576 1577 1578 1634 1639 3749 3752 3752 3752 3824 3826 3827 3828", "B3LYP-D4_atoms_Å": "Cd 0.000 0.000 0.000; O 0.788 -2.113 -0.278; C 2.051 -2.227 -0.402; O 2.660 -3.297 -0.562; C 2.900 -0.894 -0.349; O 2.258 0.195 -0.189; O 4.133 -0.985 -0.466; O -0.456 2.274 0.345; O -2.257 -0.622 0.068; O -0.464 0.437 -2.289; O -0.015 -0.188 2.369; H -0.688 2.715 -0.489; H 0.322 2.755 0.675; H -2.507 -0.953 0.947; H -2.849 0.131 -0.094; H 0.336 0.742 -2.747; H -0.719 -0.378 -2.752; H 0.875 -0.382 2.707; H -0.269 0.645 2.798", "forms_compared_with_outer_waters": {"about": "Each is from its own search, and as DFT left it. Their free energies are by ωB97M-V and the learned potential's vibrations, and are unsure by about 10 kJ/mol. ", "forms": [{"form": "[Cd(C₂O₄)(H₂O)₄]", "spin": "singlet", "shape": "octahedral", "donors": {"carboxyl O of C₂O₄": 2, "H₂O": 4}, "free_energy_kJ_per_mol": 0}, {"form": "[Cd(C₂O₄)(H₂O)₅]", "spin": "singlet", "shape": "capped trigonal prismatic", "donors": {"carboxyl O of C₂O₄": 2, "H₂O": 5}, "free_energy_kJ_per_mol": 12}]}, "its_clusters_with_outer_waters": [{"hydrogen_bonds_given_to_the_outer_waters": 8, "hydrogen_bonds_taken_from_them": 6, "ωB97M-V_charge_on_them_e": 0.14, "B3LYP-D4_bonds_to_the_centre_Å": {"carboxyl O of C₂O₄": [2.297, 2.325], "H₂O": [2.31, 2.35, 2.356, 2.363]}, "ωB97M-V_chemical_potential_less_that_with_no_outer_waters_kJ_per_mol": -24.0}], "the_first_cluster's_B3LYP-D4_atoms_Å": "Cd 0.000 0.000 0.000; O 0.457 -2.248 -0.131; C 1.523 -2.582 -0.741; O 1.841 -3.743 -1.052; C 2.495 -1.410 -1.128; O 2.194 -0.254 -0.727; O 3.501 -1.690 -1.821; O 0.352 2.272 0.226; O -2.282 0.168 0.559; O -0.686 0.058 -2.247; O 0.314 -0.043 2.342; H 0.211 2.756 -0.630; H -0.326 2.575 0.866; H -2.665 -0.717 0.784; H -2.753 0.501 -0.245; H 0.002 0.456 -2.839; H -0.898 -0.844 -2.607; H -0.171 -0.841 2.684; H -0.209 0.724 2.646; O -1.358 -2.392 -3.169; H -2.167 -2.361 -3.701; H -1.596 -2.910 -2.361; O -3.050 -2.349 1.242; H -3.962 -2.618 1.428; H -2.717 -2.949 0.526; O -1.742 -3.632 -0.741; H -0.936 -3.124 -0.458; H -1.400 -4.553 -0.760; O -1.520 2.168 2.296; H -2.161 2.685 2.806; H -2.039 1.509 1.782; O 1.156 1.340 -3.764; H 2.088 0.979 -3.753; H 0.921 1.427 -4.700; O 0.004 -5.809 -0.854; H 0.154 -6.285 -0.024; H 0.687 -5.093 -0.865; O 3.612 -3.472 -3.894; H 2.822 -4.034 -3.906; H 3.518 -2.920 -3.079; O 3.775 -1.536 -5.832; H 2.970 -1.542 -6.371; H 3.668 -2.293 -5.202; O 0.208 3.430 -2.210; H -0.694 3.577 -2.535; H 0.576 2.725 -2.794; O 3.655 0.329 -3.766; H 3.706 -0.250 -4.563; H 3.699 -0.308 -3.018; O -1.025 -2.268 3.116; H -1.809 -2.335 2.520; H -1.388 -2.240 4.014; O -3.138 1.170 -1.829; H -3.107 2.138 -1.810; H -2.240 0.886 -2.130"}], "run_times": ["a search by a learned potential (OrbMol-v2, with a cheap continuum), with single points by B3LYP-D4 in C-PCM water in PySCF, 3 runs (3 to 25 atoms): 18 to 315 s each on 8 vCPUs (AMD EPYC).", "relaxation of the likeliest forms by B3LYP-D4 in C-PCM water, in PySCF, 11 runs (16 to 25 atoms): 116 to 1,057 s each on 8 vCPUs (AMD EPYC, Intel Xeon).", "a search by a learned potential (OrbMol-v2, with a cheap continuum), with single points and forces by B3LYP-D4 in C-PCM water in PySCF (25 atoms): 228 s on 8 vCPUs (Intel Xeon).", "relaxation of the likeliest forms by B3LYP-D4 in C-PCM water, in PySCF, 3 runs (3 to 6 atoms): 17 to 34 s each on 4 vCPUs (AMD EPYC).", "vibrations by B3LYP-D4 in C-PCM water, in PySCF, 3 runs (3 to 6 atoms): 5 to 48 s each on 4 vCPUs (AMD EPYC, Intel Xeon).", "def2-TZVPD single points in PySCF, in four functionals in SMD water, and in ωB97M-V also in C-PCM and a vacuum, 24 runs (3 to 22 atoms): 11 to 890 s each on 4 vCPUs (AMD EPYC, Intel Xeon).", "vibrations by B3LYP-D4 in C-PCM water, in PySCF, 14 runs (16 to 22 atoms): 158 to 775 s each on 16 vCPUs (AMD EPYC, Intel Xeon).", "a search of outer waters by a learned potential (OrbMol-v2, with a cheap continuum), 14 runs (42 to 58 atoms): 415 to 1,269 s each on 32 vCPUs (AMD EPYC, Intel Xeon).", "relaxation with outer waters by B3LYP-D4 in C-PCM water, in PySCF, 14 runs (42 to 58 atoms): 500 to 2,362 s each on 16 vCPUs (AMD EPYC, Intel Xeon).", "def2-TZVPD single points in PySCF, in three functionals in SMD water, 7 runs (55 to 58 atoms): 701 to 1,002 s each on 32 vCPUs (AMD EPYC, Intel Xeon).", "def2-TZVPD single points in PySCF, in three functionals in SMD water, 7 runs (42 to 55 atoms): 517 to 1,082 s each on 16 vCPUs (AMD EPYC).", "vibrations with outer waters by B3LYP-D4 in C-PCM water, in PySCF, 16 runs (42 to 58 atoms): 1,069 to 2,785 s each on 32 vCPUs (AMD EPYC, Intel Xeon).", "a search by a learned potential (OrbMol-v2, with a cheap continuum), with single points by B3LYP-D4 in C-PCM water in PySCF, 4 runs (6 to 25 atoms): 62 to 518 s each on 16 vCPUs (AMD EPYC).", "a search by a learned potential (OrbMol-v2, with a cheap continuum), with single points and forces by B3LYP-D4 in C-PCM water in PySCF, 5 runs (22 to 25 atoms): 214 to 839 s each on 16 vCPUs (AMD EPYC, Intel Xeon).", "def2-TZVPD single points in PySCF, in four functionals in SMD water, and in ωB97M-V also in C-PCM and a vacuum, 2 runs (25 atoms): 525 to 673 s each on 8 vCPUs (AMD EPYC, Intel Xeon)."]}